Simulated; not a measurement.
{"formula": "CaNb4O11", "space_group": "P6_322", "property": "vacancy", "of": {"defect": "Ca vacancy", "charge": 0}, "method": {"name": "r²SCAN supercell, relaxed in a fixed cell", "program": "dft", "known_error": "In 25 pure metals the vacancy's energy was 0.3 eV from the measured one on average and up to 1.1 eV off, and five vacancies other than O's in compounds with a gap were 0.2 to 1.1 eV too low; no alloy or metallic compound was checked, and of magnetic compounds only two oxides, whose O vacancies were 0.3 and 0.9 eV too high."}, "notes": ["It is in a supercell of 96 atoms that repeats every 10.8 Å.", "In the compound the chemical potential of Ca is at most its element's, and wherever it is lower, the vacancy costs less by as much.", "Only the neutral defect was calculated, though in a crystal with a gap a charged one may cost less.", "The remaining notes are on the crystal's structure and ground state.", "In a wide-gap oxide of Ti, V, Nb, Ta, Mo or W, the gap in r²SCAN is typically 0 to 15% below the measured edge of absorption, by our tests."], "caution": "Some of these results are doubtful; see the notes after them.", "structure": {"cell": {"a": 6.235, "c": 12.281}, "sites": [["Ca", "2c", "1/3", "2/3", 0.25], ["Nb", "2d", "1/3", "2/3", 0.75], ["Nb", "6g", 0.6426, 0, 0], ["O", "4f", "1/3", "2/3", 0.0345], ["O", "6g", 0.2436, 0, 0], ["O", "12i", 0.0546, 0.4368, 0.6553]], "relaxed_in": "r²SCAN", "starting_structure": "a guess, made by putting other elements into another crystal's structure, and relaxing or resizing it with learned potentials"}, "values": {"formation_energy_with_its_atom_put_in_its_element_eV": 10.62, "element_as": "fcc Ca (space group Fm-3m)", "change_of_net_moment_muB": 0.0}, "ground_state": {"method": "r²SCAN", "program": "dft", "energy_above_hull_meV_per_atom": 2, "magnetic_order": "none"}, "notes_on_the_results": {"notes": ["With no atom moved, it would take 12.02 eV in a run without spin, and perhaps far less with spin.", "Relaxing moves the nearest atoms: 8 O by between 0.24 Å inwards and 0.17 Å outwards. The only distance that shortens by 0.4 Å or more, to under 3.6 Å, is O–O, from 2.58 to 1.49 Å.", "The crystal's gap in r²SCAN is 3.24 eV, and the vacancy leaves 2.0 electrons in it, about 0.6 eV above the valence band.", "A learned potential (PET-OMat) gave DFT its first guess, and found no other low minimum by pushing the atoms around this vacancy. Four further starting structures for DFT had a new bond between two of the vacancy's anions. One of those gave the lowest form. Also relaxed: the same site from a starting structure with bonded anions, 0.10 eV higher (its largest move is O's 1.13 Å and its shortest new contact is O–O at 1.45 Å); the same site from its first guess, 0.43 eV higher (its largest move is O's 0.13 Å); the same site from a starting structure with bonded anions, 1.40 eV higher (its largest move is O's 1.79 Å, its shortest new contact is O–O at 1.43 Å and its highest filled level lies about 0.7 eV above the valence band); the same site from a starting structure with bonded anions, 3.08 eV higher."]}, "run_times": {"this_property": ["The learned potential PET-OMat, relaxations of a supercell with a vacancy (95 atoms, 1 defect position): 75 s on 16 vCPUs (AMD EPYC).", "r²SCAN relaxation in a fixed cell, 7 runs (2×2×2 k-mesh): from 26 s (96 atoms, 6 steps) to 2.8 min (95 atoms, 15 steps) on 16 vCPUs, summing to 8.7 min.", "r²SCAN single point, 13 runs (95 atoms): from 16 s to 2.3 min (both of those: 2×2×2 k-mesh, spin-polarised) on 16 vCPUs, summing to 9.9 min.", "r²SCAN single point, 2 runs (32 atoms): 18 s (24 k-points) and 58 s (81 k-points) on 4 vCPUs (Intel Xeon).", "Together these used 5.4 vCPU-hours.", "Its runs, timed or not, include those on the perfect crystal, but not any shared ones behind its element's energy."]}}